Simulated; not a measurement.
{"series": "Exchange of tBu in PH2(tBu) with a co-reactant, in the gas", "what_changes": "the co-reactant", "about": "These values are gathered from the members' own records, and the series may have further members that aren't given here. A pair of members is compared in the methods that have both. The methods disagree on it if two put it in opposite orders, each by more than any stated margin, and it's otherwise too close to tell if one is within that margin. Signs are counted likewise. A percentage is null where the mean size is within the margin. Agreement between methods doesn't show that they're right.", "quantities": [{"quantity": "the reaction's enthalpy at 298 K, in kJ/mol", "methods_and_checks": ["Single points, in Gaussian bases, on PBE0-D3(BJ) structures, with shared vibrational and spin–orbit terms. CCSD(T) is in a triple-zeta basis, with MP2's correction to quadruple zeta. A member may never have been made. The check that follows covers only the members that are marked as within it. On 30 measured exchange enthalpies (nearly all the mean, per ligand, of replacing all of a centre's halides, methyls or hydrides with HF or water), ωB97M-V is off by a mean of 5 kJ/mol (11%), and passes the marks that were set beforehand."], "members": [{"member": "HF, which leaves F on the centre and gives H–tBu", "note": "It's within the check.", "ωB97M-V": -28.6, "PBE0-D3(BJ)": -18.8, "r²SCAN-D4": -27.0, "ωB97M(2)": -23.8, "CCSD(T)": -19.9}, {"member": "NH3, which leaves NH2 on the centre and gives H–tBu", "ωB97M-V": 0.3, "PBE0-D3(BJ)": 2.4, "r²SCAN-D4": 2.2, "ωB97M(2)": 3.2, "CCSD(T)": 5.3}, {"member": "H2O, which leaves OH on the centre and gives H–tBu", "ωB97M-V": -7.6, "PBE0-D3(BJ)": -2.2, "r²SCAN-D4": -7.4, "ωB97M(2)": -4.7, "CCSD(T)": -2.4}], "agreement": {"margin": 4.0, "all methods": {"on_each_member's_sign": {"agree": 1, "disagree": 0, "too_close_to_tell": 2}, "on_each_pair's_order": {"agree": 3, "disagree": 0}}, "PBE0-D3(BJ) against ωB97M-V": {"on_each_member's_sign": {"agree": 1, "disagree": 0, "too_close_to_tell": 2}, "on_each_pair's_order": {"agree": 3, "disagree": 0}, "mean_difference": 5.77, "mean_absolute_difference_as_percent_of_the_mean_size": 47.4, "mean_absolute_difference_in_changes_between_members_as_percent_of_their_mean_size": 26.6}, "r²SCAN-D4 against ωB97M-V": {"on_each_member's_sign": {"agree": 2, "disagree": 0, "too_close_to_tell": 1}, "on_each_pair's_order": {"agree": 3, "disagree": 0}, "mean_difference": 1.23, "mean_absolute_difference_as_percent_of_the_mean_size": 10.1, "mean_absolute_difference_in_changes_between_members_as_percent_of_their_mean_size": 5.9}, "ωB97M(2) against ωB97M-V": {"on_each_member's_sign": {"agree": 2, "disagree": 0, "too_close_to_tell": 1}, "on_each_pair's_order": {"agree": 3, "disagree": 0}, "mean_difference": 3.53, "mean_absolute_difference_as_percent_of_the_mean_size": 29.0, "mean_absolute_difference_in_changes_between_members_as_percent_of_their_mean_size": 6.6}, "CCSD(T) against ωB97M-V": {"on_each_member's_sign": {"agree": 1, "disagree": 0, "too_close_to_tell": 2}, "on_each_pair's_order": {"agree": 3, "disagree": 0}, "mean_difference": 6.3, "mean_absolute_difference_as_percent_of_the_mean_size": 51.8, "mean_absolute_difference_in_changes_between_members_as_percent_of_their_mean_size": 12.8}}}, {"quantity": "the saddle point's enthalpy over the separate reactants at 298 K, in kJ/mol", "methods_and_checks": ["Single points, in Gaussian bases, on PBE0-D3(BJ) structures, with shared vibrational and spin–orbit terms. CCSD(T) is in a triple-zeta basis, with MP2's correction to quadruple zeta. A member may never have been made. The check that follows covers only the members that are marked as within it. A check on 9 measured activation energies (of β-hydride elimination from alkyls of B, Al and Ga, and of the decay of SiH4, Si2H6 and GeH4) missed its marks, as only 5 gave a saddle in PBE0. With ωB97M-V added for such saddles, 9 of the same cases give one, and ωB97M-V is off by a mean of 10 kJ/mol (6.3%), and most on Si2H6, whose saddle lies under its products. Its changes between like molecules are 83% off, and too few are clear for a verdict. Any complex of the two reactants isn't calculated here. Where a Lewis acid meets a base such as NH3 or H2O, the barrier from their complex can be higher by 100 kJ/mol or more."], "members": [{"member": "HF, which leaves F on the centre and gives H–tBu", "ωB97M-V": 257.4, "PBE0-D3(BJ)": 249.6, "r²SCAN-D4": 234.8, "ωB97M(2)": 263.8, "CCSD(T)": 271.4}, {"member": "NH3, which leaves NH2 on the centre and gives H–tBu", "ωB97M-V": 285.8, "PBE0-D3(BJ)": 267.2, "r²SCAN-D4": 265.8, "ωB97M(2)": 290.6, "CCSD(T)": 290.4}, {"member": "H2O, which leaves OH on the centre and gives H–tBu", "ωB97M-V": 297.7, "PBE0-D3(BJ)": 284.5, "r²SCAN-D4": 274.5, "ωB97M(2)": 304.0, "CCSD(T)": 305.0}], "agreement": {"margin": 4.0, "all methods": {"on_each_member's_sign": {"agree": 3, "disagree": 0}, "on_each_pair's_order": {"agree": 3, "disagree": 0}}, "PBE0-D3(BJ) against ωB97M-V": {"on_each_member's_sign": {"agree": 3, "disagree": 0}, "on_each_pair's_order": {"agree": 3, "disagree": 0}, "mean_difference": -13.2, "mean_absolute_difference_as_percent_of_the_mean_size": 4.7, "mean_absolute_difference_in_changes_between_members_as_percent_of_their_mean_size": 26.8}, "r²SCAN-D4 against ωB97M-V": {"on_each_member's_sign": {"agree": 3, "disagree": 0}, "on_each_pair's_order": {"agree": 3, "disagree": 0}, "mean_difference": -21.9, "mean_absolute_difference_as_percent_of_the_mean_size": 7.8, "mean_absolute_difference_in_changes_between_members_as_percent_of_their_mean_size": 7.9}, "ωB97M(2) against ωB97M-V": {"on_each_member's_sign": {"agree": 3, "disagree": 0}, "on_each_pair's_order": {"agree": 3, "disagree": 0}, "mean_difference": 5.83, "mean_absolute_difference_as_percent_of_the_mean_size": 2.1, "mean_absolute_difference_in_changes_between_members_as_percent_of_their_mean_size": 4.0}, "CCSD(T) against ωB97M-V": {"on_each_member's_sign": {"agree": 3, "disagree": 0}, "on_each_pair's_order": {"agree": 3, "disagree": 0}, "mean_difference": 8.63, "mean_absolute_difference_as_percent_of_the_mean_size": 3.1, "mean_absolute_difference_in_changes_between_members_as_percent_of_their_mean_size": 23.3}}}]}